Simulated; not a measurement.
{"formula": "C6H6F4N2O3", "space_group": "P2_1", "property": "effective masses", "method": {"name": "r²SCAN+rVV10 without spin–orbit coupling or phonons, as the bare bands' conductivity masses, averaged over each edge's carriers at 300 K", "program": "The DFT code and BoltzTraP2 26.3.1"}, "notes": ["A carrier's mass is the harmonic mean over directions.", "The distance to the next band is the least at one k-point, among the states within 0.1 eV of the edge.", "Values are capped at 50 mₑ. A heavier mass is only rough, and the interpolation's noise can make it far too light.", "Coordinates of k are in the reciprocal axes of the conventional cell.", "The remaining notes are on the crystal's structure and ground state.", "In a crystal of molecules, the gap in r²SCAN+rVV10 was typically 35 to 45% narrower than by G₀W₀ in our tests."], "structure": {"cell": {"a": 5.275, "b": 6.641, "c": 11.757, "beta": 101.92}, "sites": [["C", "2a", 0.0593, 0, 0.1823], ["C", "2a", 0.0795, 0.6399, 0.1493], ["C", "2a", 0.1915, 0.8251, 0.1988], ["C", "2a", 0.2315, 0.8959, 0.6385], ["C", "2a", 0.3067, 0.3359, 0.9351], ["C", "2a", 0.3024, 0.726, 0.5652], ["H", "2a", 0.0202, 0.9051, 0.6208], ["H", "2a", 0.1376, 0.143, 0.2171], ["H", "2a", 0.2667, 0.0339, 0.95], ["H", "2a", 0.2849, 0.6361, 0.8967], ["H", "2a", 0.3078, 0.0361, 0.6097], ["H", "2a", 0.4994, 0.9117, 0.7814], ["O", "2a", 0.1857, 0.4732, 0.1614], ["O", "2a", 0.3236, 0.8566, 0.7569], ["O", "2a", 0.4693, 0.8367, 0.0067], ["N", "2a", 0.1666, 0.1618, 0.9166], ["N", "2a", 0.1852, 0.5034, 0.8842], ["F", "2a", 0.2146, 0.7605, 0.451], ["F", "2a", 0.2025, 0.5488, 0.5898], ["F", "2a", 0.4351, 0.8167, 0.2595], ["F", "2a", 0.4378, 0.2005, 0.4183]], "relaxed_in": "r²SCAN+rVV10", "starting_structure": "a measured one from the Crystallography Open Database"}, "values": {"electron_mass_mₑ": 5.4, "electron_masses_by_direction_mₑ": {"along b": 3.1, "along a": 4.3, "normal to the ab plane": "over 50"}, "electron_density_of_states_mass_mₑ": 5.0, "effective_density_of_conduction_states_at_300_K_per_cm3": 2.8e+20, "conduction_bottom_at": "Γ", "distance_to_the_next_conduction_band_eV": 0.15, "hole_mass_mₑ": 3.8, "hole_masses_by_direction_mₑ": {"along a": 1.4, "along b": 20, "normal to the ab plane": "over 50"}, "hole_density_of_states_mass_mₑ": 6.5, "effective_density_of_valence_states_at_300_K_per_cm3": 4.2e+20, "valence_top_at": "zone-boundary point k = (0, 0, 0.5)", "distance_to_the_next_valence_band_eV": 0.0}, "ground_state": {"method": "r²SCAN+rVV10", "program": "dft", "energy_above_hull_meV_per_atom": 202, "magnetic_order": "none"}, "notes_on_the_results": {"notes": ["Electrons, whose edge lies at Γ: 3.11 mₑ along b, 4.35 along a and 360 normal to the ab plane, with a harmonic mean of 5.42. Their density-of-states mass, with all bands and valleys, is 5.05 mₑ. At the edge's own wavevector, the next band lies 0.29 eV higher. Among the states within 0.1 eV of the edge, that vertical distance falls to about 0.15 eV.", "The valence band comes within 0.02 eV of its top at Γ too.", "Holes, whose edge lies at the zone-boundary point k = (0, 0, 0.5): 1.37 mₑ along a, 20.5 along b and 3600 normal to the ab plane, with a harmonic mean of 3.84. Their band comes within 0.02 eV of that edge at Γ, where the gap counts as direct. Their density-of-states mass, with all bands and valleys, is 6.55 mₑ. At the edge's own wavevector, the next band lies 0.09 eV lower. Among the states within 0.1 eV of the edge, that vertical distance falls to zero.", "The remaining notes are on the crystal's structure and ground state.", "Its volume ends 6% smaller than in the measured structure from which it began. The calculation leaves out thermal and zero-point expansion."], "on_the_method": {"known_error": "We have no test on crystals of molecules or on bands as narrow as its electrons' and holes', whose masses depend strongly on the functional, and whose real carriers often hop as small polarons."}}, "run_times": {"this_property": ["r²SCAN+rVV10 single point with band energies, 5 runs (42 atoms, 30 k-points): from 20 s (bands at 45 k-points) to 77 s (bands at 259 k-points) on 16 vCPUs (AMD EPYC), summing to 4.5 min.", "BoltzTraP2, band interpolation and Boltzmann transport (42 atoms, 4 bands, 520 irreducible k-points): 4 s on 4 vCPUs (AMD EPYC).", "Together these used 72 vCPU-minutes."]}}